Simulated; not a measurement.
{"formula": "BaFe2As2", "space_group": "I4/mmm", "property": "surface energy and work function", "of": {"face": "(0 0 1)", "termination": "half a plane of Ba, with As at 1.92 Å beneath it as cut"}, "method": {"name": "r²SCAN on a slab", "program": "dft", "known_error": "In our r²SCAN tests on four faces of Fe and Ni, work functions were 0.25 to 1.0 eV too low, and Fe's mean surface energy matched measurement; other magnets' are untested."}, "notes": ["Those differ slightly, which adds to the error of any difference between the runs, and can by itself fail a check.", "The slab was started in the crystal's magnetic order, and no other was tried at the face.", "The surface stress is rough: in our test on one face of a metal, it went from 0.8 to 1.9 N/m with the mesh and the thickness.", "The moments are sizes, for each element's outermost atoms, however deep those lie. Each is within a sphere whose radius is about 0.4 of its atom's shortest bond, so a change in that bond at the face changes the value by that alone.", "The cut leaves half of one plane on each side, and a face that ends in a whole plane can have very different values.", "The cut breaks 24.5 Ba–As (3.39 to 3.49 Å) bonds per nm², for the two new faces together.", "The slab is bare and stoichiometric. A learned potential (PET-OMat) chose its cut and starting positions, from which r²SCAN relaxed it. A reconstruction may have been missed, and no other thickness was tried.", "The remaining notes are on the crystal's structure and ground state.", "In square sheets of Fe in tetrahedra, r²SCAN gives moments that are too large, and often a gap. Real crystals with such sheets are mostly metals, with smaller moments or, as in FeSe and LiFeAs, no magnetic order.", "r²SCAN can give a metal moments that are too large, or that the real one lacks, and can choose the wrong order."], "caution": "Some of these results are doubtful; see the notes after them.", "values": {"surface_energy_J_per_m2": 0.67, "work_function_eV": 1.12, "tensile_surface_stress_averaged_over_directions_N_per_m": 0.2, "outer_atoms_move_out_from_slab_middle_A": {"Ba": -0.47}, "moment_within_spheres_of_topmost_atoms_μB": {"Fe": 2.93}, "their_moment_within_spheres_in_the_crystal_μB": {"Fe": 2.91}}, "measured": ["Measured: work function 1.8 eV (122-type iron arsenide, (001) face, photoemission spectroscopy)."], "structure": {"cell": {"a": 4.039, "c": 13.194}, "sites": [["Ba", "2a", 0, 0, 0], ["Fe", "4d", 0, 0.5, 0.25], ["As", "4e", 0, 0, 0.3546]], "relaxed_in": "r²SCAN", "starting_structure": "a measured one from the Crystallography Open Database", "slab": {"atoms": 20, "thickness_A": 13.2, "surface_cell": {"a": 5.59, "b": 5.83, "gamma": 90.0}}}, "ground_state": {"method": "r²SCAN", "program": "dft", "energy_above_hull_meV_per_atom": 0, "magnetic_order": "antiferromagnetic"}, "notes_on_the_results": {"notes": ["The slab has a gap of 0.11 eV, at whose middle the Fermi level is taken.", "A work function as low as this is doubtful, and the real one is probably higher.", "The remaining notes are on the crystal's structure and ground state.", "Its volume ends 5% larger than in the measured structure from which it began, which is beyond the usual error.", "In its magnetic order, a distortion strains the crystal by up to 2.2%, which is averaged out in the structure that is given."]}, "run_times": {"this_property": ["The learned potential PET-OMat, first guess at the structure, which DFT may not use (10 atoms): 11 s on 4 vCPUs (Intel Xeon).", "The learned potential PET-OMat, screening and relaxations of candidate slabs, 3 runs (at most 96 atoms): from 57 s (1 face) to 2.9 min (12 faces) on 16 vCPUs (AMD EPYC), summing to 4.9 min.", "r²SCAN relaxation in a fixed cell (20 atoms, 49 k-points, spin-polarised, cell with vacuum, 5 steps): 8.5 min on 4 vCPUs (Intel Xeon Platinum 8488C).", "r²SCAN relaxation in a fixed cell (40 atoms, 20 k-points, spin-polarised, cell with vacuum, 7 steps): 1.9 min on 16 vCPUs (AMD EPYC).", "r²SCAN single point (20 atoms, 100 k-points, spin-polarised, cell with vacuum): 4.3 min on 16 vCPUs (AMD EPYC).", "r²SCAN single point (10 atoms, 10×10×10 k-mesh, spin-polarised): 36 s on 4 vCPUs (AMD EPYC 9R45).", "r²SCAN single point (40 atoms, 42 k-points, spin-polarised, cell with vacuum): 5 s on one H100 GPU.", "r²SCAN single point (10 atoms, 924 k-points, spin-polarised): 47 s on 16 vCPUs (AMD EPYC).", "r²SCAN single point with band energies (20 atoms, 100 k-points, bands at 28 k-points, spin-polarised, cell with vacuum): 3.9 min on 16 vCPUs (AMD EPYC).", "r²SCAN relaxation in a fixed cell, 2 runs (30 atoms, 25 k-points, spin-polarised, cell with vacuum): 2.2 min (6 steps) and 9.7 min (8 steps) on 16 vCPUs (Intel Xeon).", "r²SCAN single point, 3 runs (spin-polarised): from 79 s (10 atoms, 952 k-points) to 3.2 min (30 atoms, 56 k-points, cell with vacuum) on 16 vCPUs, summing to 6.1 min.", "r²SCAN single point with band energies (30 atoms, 56 k-points, bands at 20 k-points, spin-polarised, cell with vacuum): 4.0 min on 16 vCPUs (Intel Xeon).", "Together these used 11 vCPU-hours and 5 s of an H100.", "These runs were for 4 cuts of its faces together."]}}